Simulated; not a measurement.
{"formula": "MgNiMn3O8", "space_group": "R-3m", "property": "effective masses", "method": {"name": "r²SCAN+U without spin–orbit coupling or phonons, as the bare bands' conductivity masses, averaged over each edge's carriers at 300 K", "program": "The DFT code and BoltzTraP2 26.3.1", "known_error": "We have no test on magnets, whose masses depend strongly on the functional and the U."}, "notes": ["A carrier's mass is the harmonic mean over directions.", "The distance to the next band is the least at one k-point, among the states within 0.1 eV of the edge.", "A density-of-states mass is that of one band with both spins which would hold as many carriers.", "The moments are held in their order, which a real crystal may have lost at 300 K. Another order, even of nearly the same energy, can halve or double a heavy mass.", "These masses can depend strongly on the U, and with the same U two codes differed by a quarter in one of our tests. Real carriers in such a crystal may hop as small polarons, which are left out.", "Coordinates of k are in the reciprocal axes of the conventional cell.", "The remaining notes are on the crystal's structure and ground state.", "In our tests on oxides, the gap in r²SCAN with a U missed measured ones by 0.5 eV on average, and was about as often too wide as too narrow.", "r²SCAN+U can choose the wrong magnetic order, or give one to a crystal that really has none."], "values": {"electron_mass_mₑ": 1.5, "electron_masses_by_direction_mₑ": {"in the ab plane": 1.4, "along c": 1.8}, "electron_density_of_states_mass_mₑ": 2.5, "effective_density_of_conduction_states_at_300_K_per_cm3": 1e+20, "conduction_bottom_at": "near k = (0, 0.44, 1.02)", "distance_to_the_next_conduction_band_of_its_spin_eV": 0.03, "distance_to_the_conduction_bottom_of_the_other_spin_eV": 0.54, "hole_mass_mₑ": 2.4, "hole_masses_by_direction_mₑ": {"in the ab plane": 3.6, "along c": 1.4}, "hole_density_of_states_mass_mₑ": 4.0, "effective_density_of_valence_states_at_300_K_per_cm3": 2e+20, "valence_top_at": "zone-boundary point k = (0, 0.5, 1)", "distance_to_the_next_valence_band_of_its_spin_eV": 0.44, "distance_to_the_valence_top_of_the_other_spin_eV": 0.29}, "structure": {"cell": {"a": 5.79, "c": 14.433}, "sites": [["Mg", "3a", 0, 0, 0], ["Ni", "3b", 0, 0, 0.5], ["Mn", "9e", 0.5, 0, 0], ["O", "6c", 0, 0, 0.2662], ["O", "18h", 0.1542, 0.8458, 0.5969]], "relaxed_in": "r²SCAN+U (U = 2.4 eV on Ni and 1.7 eV on Mn)", "starting_structure": "a calculated one from the Materials Project"}, "ground_state": {"method": "r²SCAN+U", "program": "dft", "energy_above_hull_meV_per_atom": 43, "magnetic_order": "ferrimagnetic"}, "run_times": {"this_property": ["r²SCAN+U single point with band energies, 6 runs (13 atoms, 7×7×7 k-mesh, spin-polarised): from 13 s (bands at 44 k-points) to 30 s (bands at 320 k-points) on 16 vCPUs (AMD EPYC), summing to 2.2 min.", "r²SCAN+U single point with band energies (13 atoms, 7×7×7 k-mesh, bands at 1 k-point, spin-polarised): 19 s on 4 vCPUs (AMD EPYC).", "BoltzTraP2, band interpolation and Boltzmann transport (13 atoms, 7 bands, 706 irreducible k-points): 24 s on 4 vCPUs (AMD EPYC).", "Together these used 39 vCPU-minutes."]}}